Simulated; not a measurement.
{"formula": "BiCu2Br6", "space_group": "P-1", "property": "magnetic ordering temperature, exchange couplings and magnons", "method": {"name": "r²SCAN+U+rVV10 (U = 3 eV on Cu) fit to collinear orders' energies, with a classical Monte Carlo", "program": "The DFT code and UppASD 6.0.2", "known_error": "Our tests had too few crystals with such spins to give its error."}, "notes": ["The couplings are from the energies of collinear orders, with the relaxed crystal held. 18 runs were made, in cells of up to 36 atoms. The k-meshes have 24 to 48 points.", "This fit gave KCuF₃ five times its measured temperature, so with spins on Cu its temperatures may be far too high.", "The Curie–Weiss temperature is much rougher than an ordering temperature, and can have the wrong sign where couplings compete.", "A coupling's neighbours are the number of such pairs that an atom of its first site has, on average.", "With the same couplings, quantum spins S would have mean-field and Curie–Weiss temperatures (S + 1)/S times as large as these classical ones.", "With a U the couplings and magnons may still be too strong. Classical spins order too low, which can hide that in the temperature.", "The values leave out spin–orbit coupling.", "The remaining notes are on the crystal's structure and ground state.", "r²SCAN+U+rVV10 can choose the wrong magnetic order, or give one to a crystal that really has none.", "With a U, an order of the d orbitals can distort a crystal far more than it really does."], "caution": "Some of these results are doubtful; see the notes after them.", "structure": {"cell": {"a": 3.964, "b": 7.626, "c": 9.126, "alpha": 78.33, "beta": 80.54, "gamma": 78.59}, "sites": [["Bi", "1a", 0, 0, 0], ["Cu", "2i", 0.2483, 0.6106, 0.3841], ["Br", "2i", 0.0887, 0.0975, 0.6776], ["Br", "2i", 0.2139, 0.5826, 0.658], ["Br", "2i", 0.3918, 0.271, 0.0227]], "relaxed_in": "r²SCAN+U+rVV10 (U = 3 eV on Cu)", "starting_structure": "a calculated one from the Alexandria database"}, "values": {"neel_temperature_K": null, "mean_field_temperature_K": null, "curie_weiss_temperature_K": 205, "model_keeps_the_order": true, "magnon_bandwidth_meV": null, "mean_spins_with_what_they_induce_μB": {"Cu": 0.5}, "chief_couplings": [{"pair": "Cu–Cu", "distance_Å": 3.11, "neighbours": 1, "spins": "opposed", "J_meV": 3.1}, {"pair": "Cu–Cu", "distance_Å": 3.15, "neighbours": 1, "spins": "parallel", "J_meV": 54.2}, {"pair": "Cu–Cu", "distance_Å": 3.96, "neighbours": 2, "spins": "opposed", "J_meV": -2.1}]}, "ground_state": {"method": "r²SCAN+U+rVV10", "program": "dft", "energy_above_hull_meV_per_atom": 46, "magnetic_order": "antiferromagnetic"}, "notes_on_the_results": {"notes": ["They are fitted to E = −Σ J e·e over pairs of unit vectors, so a positive J favours parallel spins. There are 7 couplings, out to 7.4 Å, which take in those of longer bonds. Of the couplings, 4 are too small to tell from none, and taken as none. The fit has no separate term for one bond within that reach, at 7.41 Å, so its coupling is either missing or taken in by others. The fit misses the energies by 2.2 meV per spin, where those energies span 60 meV per spin. So large a misfit could hide weak couplings that matter, so the results are rough.", "All of one atom's couplings add up to: Cu +55.4 meV. In such a sum each counts as positive where it favours this order. In the model, parallel spins lie 1.2 meV per spin above this order, with the structure held.", "In the model this order is stable against every small turn, so no spiral, canting or other order lies lower.", "In a classical Monte Carlo (UppASD) it is disordered even at a twenty-fifth of the 214 K of mean field, so no ordering temperature or magnons are given. Its couplings of over a twentieth of the strongest join the spins only into chains.", "The remaining notes are on the crystal's structure and ground state.", "The crystal's relaxation began in space group C2/m with 9 atoms in the primitive cell, and didn't keep that symmetry.", "Against the structure on which the magnetic orders were first compared, the lowest one's relaxation strains the crystal by up to 10.9% and shifts atoms by up to 0.56 Å.", "Where a spin is spread over several atoms, as here, the gap in r²SCAN+U+rVV10 was mostly from a tenth to nearly all of HSE06's in our tests."]}, "run_times": {"this_property": ["r²SCAN+U+rVV10 single point, 18 runs (spin-polarised): from 14 s (18 atoms, 48 k-points) to 58 s (36 atoms, 24 k-points) on 16 vCPUs (Intel Xeon), summing to 11 min.", "UppASD, classical Heisenberg Monte Carlo temperature scan with the model's ground state and spin waves (4 spins and 8 couplings per cell, supercells of some thousands of spins): 6 s on 16 vCPUs (AMD EPYC).", "Together these used 2.9 vCPU-hours."]}}